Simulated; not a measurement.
{"formula": "KLaSi(CN2)4", "space_group": "P2_12_12", "property": "piezoelectric response", "method": {"name": "r²SCAN, from the Berry phases and stresses of strained cells, the Born charges and the vibrations at Γ, at 0 K", "program": "dft", "known_error": "In our tests of r²SCAN on three crystals like wurtzite, d₃₃ was 2 to 20% from the measured one, and a soft crystal's coefficients, or those whose electrons' and atoms' parts largely cancel, can be much further off."}, "notes": ["The coefficients are the independent ones of one domain, in Voigt's notation, with x along a and y in the plane of a and b. e is for a held strain, and d for a free crystal. Both change sign in the inverted crystal.", "The remaining notes are on the crystal's structure and ground state.", "The gap in r²SCAN is typically 20 to 30% too narrow, by our tests."], "caution": "Some of these results are doubtful; see the notes after them.", "values": {"largest_longitudinal_e_C_per_m2": 0.04, "largest_longitudinal_d_pC_per_N": 0.4, "largest_shear_d_pC_per_N": 3.6, "size_of_hydrostatic_d_pC_per_N": 0.0, "largest_longitudinal_g_mV_m_per_N": 6.5, "largest_thickness_coupling_k2_percent": 0.1, "largest_shear_thickness_coupling_k2_percent": 0.3, "largest_clamped_film_e31f_C_per_m2": 0.13, "largest_harvesting_figure_GPa": 0.32, "e_C_per_m2": {"e14": 0.0, "e25": 0.01, "e36": -0.12}, "d_pC_per_N": {"d14": 0.1, "d25": 1.3, "d36": -3.6}, "elastic_constants_GPa": {"C11": 51.3, "C12": 66.0, "C13": 17.6, "C22": 135, "C23": 33.6, "C33": 77.9, "C44": 17.2, "C55": 11.2, "C66": 33.8}}, "structure": {"cell": {"a": 7.581, "b": 9.511, "c": 6.901}, "sites": [["K", "2a", 0, 0, 0.0812], ["La", "2b", 0, 0.5, 0.7409], ["Si", "2b", 0, 0.5, 0.2473], ["C", "4c", 0.1709, 0.2707, 0.3643], ["C", "4c", 0.2141, 0.7, 0.1258], ["N", "4c", 0.0999, 0.3873, 0.4059], ["N", "4c", 0.1365, 0.5858, 0.0873], ["N", "4c", 0.2106, 0.3073, 0.8462], ["N", "4c", 0.2364, 0.1604, 0.3291]], "relaxed_in": "r²SCAN", "starting_structure": "a calculated one from the Materials Project"}, "ground_state": {"method": "r²SCAN", "program": "dft", "energy_above_hull_meV_per_atom": 27, "magnetic_order": "none"}, "notes_on_the_results": {"notes": ["The longitudinal e is largest in size along (x, y, z) = (0.58, 0.58, 0.58), at −0.04 C/m². Of that, +0.16 comes from the electrons with the atoms held, and −0.20 from the atoms' shifts.", "A plate's most nearly longitudinal thickness vibration has a coupling k² of up to 0.1%, with the plate's normal along (x, y, z) = (0.67, 0.38, 0.63). Along it, the static permittivity with the cell held is 6.6, and the stiffness against stretching is 66 GPa. A shear thickness vibration's k² is up to 0.3%, with the normal along (x, y, z) = (0.63, 0.00, 0.77). Its motion is along (x, y, z) = (0.00, 1.00, 0.00), with an e of 0.06 C/m² in size and a stiffness at zero field of 23.9 GPa. The static permittivity along that normal is 6.1.", "In a film that its substrate holds in the plane, the transverse coefficient e₃₁,f, which is the charge on its faces for a stretch in the plane, is up to 0.13 C/m² in size, with the film's normal along (x, y, z) = (0.29, 0.24, 0.93). With that normal, e₃₁,f is +0.13 C/m² for a stretch along (x, y, z) = (−0.67, 0.74, 0.02), against −0.06 for one across that. Of the +0.13, −0.14 comes from the electrons with the atoms held, and +0.27 from the atoms' shifts, to which the vibration at 165 cm⁻¹ (77% N, 12% La and 11% C, by kinetic energy) gives +0.26. The harvesting figure e₃₁,f²/ε is up to 0.32 GPa, with the normal along (x, y, z) = (0.26, 0.21, 0.94), where the film's relative permittivity is 6.0.", "In size, the largest longitudinal d is 0.4 pC/N, along (x, y, z) = (0.58, 0.58, 0.58). The largest voltage coefficient g of a plate with electrodes on its faces, which is d over the free crystal's permittivity, both along its normal, is 6.5 mV m/N, along (x, y, z) = (0.59, 0.53, 0.61). The largest shear coefficient of any cut is 3.6 pC/N in size, with the field along c, and the shear in the plane normal to the field. The crystal isn't polar, so an equal pressure on all sides gives no polarisation.", "The electrons' and the atoms' parts largely cancel, so e and the figures that follow from it are rough."]}, "run_times": {"this_property": ["r²SCAN DFPT Γ-point phonons, permittivity and Born charges with their ground state (30 atoms, 24 k-points, further k-points of its own for the field's response): 86 s on 16 vCPUs (AMD EPYC).", "r²SCAN single point with Berry-phase polarisation (30 atoms, 48 k-points): 31 s on 4 vCPUs (AMD EPYC).", "r²SCAN single point with Berry-phase polarisation, 6 runs (30 atoms, 48 k-points): 13 to 16 s each on 16 vCPUs (AMD EPYC), summing to 90 s.", "Together these used 49 vCPU-minutes."]}}